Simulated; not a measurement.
{"material": "amorphous SiO₂/largely crystalline HfO₂ with an oxide layer of 75% Ta and 25% In", "family": "dipole layers between amorphous silica and largely crystalline hafnia", "design": {"dopant": "In", "codopant": "Ta", "share": 75}, "added_cations_1e14_per_cm2": {"In": 1.81, "Ta": 5.44}, "method": "Learned potentials made this structure. NEP89 quenched the two films, and PET-MAD relaxed them, and then, with every mass set to 25 u, melted the middle of the stack at 5000 K, held it at 3200 K for 4.5 ps, cooled it to 1400 K in 9 ps and then to 100 K, and relaxed it. r²SCAN at 500 eV (PAW, Γ point, dipole correction) then relaxed it for up to 12 steps, towards 0.12 eV/Å. Atoms tagged 0 stayed where the potentials put them, and those tagged 2 moved as one body. The undoped stacks' and crystalline oxides' values were calculated beforehand in the DFT code, with the same PAW files. A threshold shift is the vacuum step of a blank, which is the same stack with a layer of HfO₂, less this stack's.", "check_against_measurements": "This method missed its check: for six elements, differences between mean shifts were 0.32 V off, where 0.25 was allowed and predicting no change gives 0.44. That supports a large change's direction, and not its size. The other quantities are unchecked. No measured shift was compared for In.", "limits": "There is no silicon channel, gate metal or fixed charge, and the layer was put at the interface by hand. The potentials have no explicit long-range electrostatics. PET-MAD's energies favour large dipoles more than r²SCAN's do, so it probably exaggerates differences between layers. The slab's free faces can set its gap. The melt's height is fixed by an assumed volume for each oxide, which the added thickness mostly repeats.", "note": "This is one small glass. Its step scatters from glass to glass by 0.6 to 1.2 V, depending on the layer, so only the mean of many is a prediction. A state's shares are as the DFT code divides it among the atoms, and another division would give other shares.", "zero_of_the_shifts": "The blank only adds HfO₂ to HfO₂, which should shift nothing, yet its vacuum step lies 0.26 ± 0.05 V from that of the stack with no layer, for an unknown cause. So the zero of these shifts is unsure by about that much, and those from the blank were mostly more negative than the measured ones. This layer's mean shift is negative from the blank and positive from the stack with no layer, so the calculation doesn't show which way it moves a threshold.", "threshold_shift_of_all_cells_V": {"mean": -0.148, "standard_error": 0.063, "cells": 125, "mean_from_the_stack_with_no_layer": 0.108}, "r2SCAN": {"vacuum_step_hafnia_less_silica_eV": -2.247, "slab_gap_eV": 3.925, "highest_filled_state_shares": {"O": 0.95, "Si": 0.03, "Hf": 0.0, "In": 0.02, "Ta": 0.0}, "lowest_empty_state_shares": {"O": 0.51, "Si": 0.02, "Hf": 0.05, "In": 0.34, "Ta": 0.08}, "threshold_shift_V": 0.629, "largest_force_left_eV_per_angstrom": 0.087, "dopants": {"In": {"effective_coordination_number": 3.76, "oxygen_bond_angstrom": 2.054, "share_of_its_oxygens_on_Si": 0.43, "share_of_its_oxygens_on_Hf": 0.57}, "Ta": {"effective_coordination_number": 4.86, "oxygen_bond_angstrom": 1.924, "share_of_its_oxygens_on_Si": 0.22, "share_of_its_oxygens_on_Hf": 0.59}}, "Si_O_Si_bridges": 42, "oxygens_on_one_Si": 12, "O_O_bonds": 0}, "structure_from_the_learned_potentials": {"cell_angstrom": [10.5, 10.5, 30.0], "elements": "O O O O Si O Si O O O O O Si O O Si Si Si O Si Si O O O Si O Si O O Si O O O Si O O O O O Si Si O O Si O O O O O Si Si O O O O O O Si Si O Si O O O Si Si O O Si O O Si O O Hf Hf O O O O O O O O O Hf Hf O Hf O Hf Hf Hf Hf O O Hf O Hf O O O O O O O O Hf Hf O Hf Hf Hf O O O Hf O O O O O O Hf O Hf O O O O O O Hf Hf O O O Hf O O O O Hf Hf In O O O Ta Ta Ta O O O O O O O O O O O O Ta In O O Ta O Ta", "tags": "10110000110111101011100100001110110111110001000101110100000011100101001011211212112221121211122221221211121222221122222121121111121221211112221211111111111111111111111111", "positions_angstrom": [[4.429, 5.422, 10.449], [8.443, 6.073, 7.883], [5.888, 8.775, 17.84], [5.406, 0.166, 12.045], [9.724, 2.888, 8.365], [2.887, 0.908, 8.069], [4.263, 3.494, 7.037], [10.034, 6.24, 5.873], [1.048, 9.23, 9.981], [1.829, 9.468, 12.329], [4.219, 4.968, 6.37], [9.922, 6.261, 10.342], [3.458, 1.842, 9.265], [1.514, 2.898, 16.468], [10.087, 4.739, 16.682], [7.697, 0.242, 5.894], [1.721, 2.852, 11.666], [8.454, 5.959, 6.25], [6.91, 2.038, 10.981], [0.085, 3.294, 17.106], [8.508, 2.223, 13.78], [3.634, 6.554, 8.232], [2.22, 6.694, 6.068], [2.843, 3.781, 12.34], [1.938, 1.7, 6.983], [7.77, 4.581, 5.66], [6.352, 8.117, 6.154], [4.83, 7.526, 6.01], [7.406, 6.904, 10.122], [4.128, 3.862, 13.288], [7.836, 4.45, 10.289], [3.028, 2.708, 6.281], [8.929, 8.907, 9.127], [8.484, 5.872, 9.537], [8.655, 2.882, 7.177], [9.153, 2.158, 9.714], [5.239, 2.828, 12.749], [9.74, 1.31, 14.202], [2.333, 2.116, 10.367], [8.235, 2.934, 10.836], [7.491, 9.409, 8.537], [9.236, 10.458, 5.451], [0.541, 7.594, 7.968], [2.32, 8.862, 10.928], [6.641, 9.567, 5.422], [3.904, 3.24, 8.629], [10.012, 4.357, 8.999], [6.502, 9.718, 9.811], [6.643, 8.289, 7.737], [3.202, 6.149, 9.742], [6.156, 1.568, 12.342], [1.917, 5.191, 9.51], [7.672, 0.173, 7.528], [2.58, 7.266, 10.771], [0.144, 10.117, 7.736], [0.609, 8.67, 5.567], [5.844, 3.1, 6.866], [0.024, 8.908, 8.816], [0.727, 7.261, 6.368], [7.322, 1.73, 5.342], [0.464, 5.02, 10.127], [8.001, 3.284, 14.896], [1.165, 1.644, 12.543], [1.306, 0.767, 5.811], [0.179, 10.134, 6.105], [5.146, 10.272, 10.483], [0.671, 2.4, 7.784], [7.222, 1.243, 13.507], [3.73, 6.478, 6.634], [7.495, 7.1, 5.608], [4.798, 1.158, 9.758], [7.357, 3.101, 6.249], [0.121, 7.005, 18.868], [10.37, 1.837, 20.981], [7.626, 7.049, 24.23], [1.0, 3.645, 20.566], [5.857, 6.493, 18.859], [8.774, 1.799, 24.658], [2.383, 5.036, 20.239], [9.1, 3.55, 22.845], [2.414, 2.12, 20.431], [4.864, 3.462, 19.251], [3.524, 5.296, 24.655], [1.126, 3.546, 22.652], [1.087, 8.798, 24.61], [1.248, 0.263, 20.548], [9.663, 8.899, 18.765], [8.775, 8.797, 24.658], [6.588, 3.5, 20.499], [6.375, 3.551, 22.645], [4.284, 8.918, 19.008], [4.108, 5.446, 19.242], [1.246, 6.864, 20.424], [7.626, 3.549, 24.231], [3.53, 8.803, 24.654], [6.334, 8.8, 24.599], [4.966, 8.801, 23.124], [3.604, 3.322, 14.716], [10.218, 8.8, 23.136], [3.529, 1.8, 24.654], [0.208, 3.224, 18.77], [3.845, 3.549, 22.837], [3.405, 8.301, 14.633], [0.223, 8.782, 17.004], [5.409, 8.728, 20.866], [3.85, 7.05, 22.845], [8.186, 10.456, 18.826], [4.965, 1.801, 23.124], [7.629, 0.048, 24.231], [1.085, 1.801, 24.612], [10.217, 1.8, 23.137], [2.379, 3.548, 24.235], [6.898, 10.261, 20.461], [0.395, 8.846, 20.751], [9.098, 7.052, 22.84], [6.329, 5.3, 24.602], [2.379, 7.049, 24.235], [6.376, 7.048, 22.643], [1.128, 7.052, 22.651], [7.556, 3.178, 18.625], [3.849, 0.052, 22.838], [0.005, 5.33, 21.063], [3.792, 9.391, 10.433], [2.384, 0.049, 24.236], [5.163, 1.884, 21.108], [6.852, 6.826, 20.624], [8.035, 8.474, 20.36], [7.7, 1.707, 20.665], [5.186, 5.324, 21.028], [1.082, 5.304, 24.603], [6.376, 7.43, 12.859], [8.772, 5.302, 24.654], [4.963, 5.299, 23.126], [10.095, 6.729, 16.543], [6.333, 1.802, 24.598], [8.43, 7.682, 17.578], [7.761, 5.117, 20.656], [9.077, 1.735, 19.103], [5.42, 0.296, 19.172], [9.102, 0.049, 22.845], [1.128, 0.048, 22.655], [6.377, 0.048, 22.645], [4.954, 7.156, 14.419], [10.213, 5.302, 23.13], [8.148, 8.178, 13.681], [1.549, 6.84, 16.008], [3.563, 1.685, 17.684], [4.738, 5.367, 13.374], [7.381, 3.587, 16.684], [3.446, 3.207, 16.57], [0.473, 0.029, 13.336], [9.246, 2.317, 17.029], [3.142, 7.31, 19.582], [3.073, 10.323, 19.892], [8.793, 3.02, 12.365], [3.115, 9.116, 17.383], [5.002, 6.475, 16.244], [1.284, 10.077, 14.927], [0.16, 0.273, 18.912], [9.324, 7.03, 14.828], [5.582, 3.199, 16.531], [0.561, 3.94, 11.316], [7.386, 5.406, 16.742], [4.073, 1.643, 19.533], [6.04, 6.11, 11.344], [6.647, 8.131, 15.249], [3.281, 4.751, 17.525], [6.6, 7.296, 16.995], [9.51, 9.457, 12.88], [2.029, 8.633, 15.983]]}, "structure_after_r2SCAN": {"cell_angstrom": [10.5, 10.5, 30.0], "elements": "O O O O Si O Si O O O O O Si O O Si Si Si O Si Si O O O Si O Si O O Si O O O Si O O O O O Si Si O O Si O O O O O Si Si O O O O O O Si Si O Si O O O Si Si O O Si O O Si O O Hf Hf O O O O O O O O O Hf Hf O Hf O Hf Hf Hf Hf O O Hf O Hf O O O O O O O O Hf Hf O Hf Hf Hf O O O Hf O O O O O O Hf O Hf O O O O O O Hf Hf O O O Hf O O O O Hf Hf In O O O Ta Ta Ta O O O O O O O O O O O O Ta In O O Ta O Ta", "tags": "10110000110111101011100100001110110111110001000101110100000011100101001011211212112221121211122221221211121222221122222121121111121221211112221211111111111111111111111111", "positions_angstrom": [[4.469, 5.386, 10.442], [8.443, 6.073, 7.883], [6.151, 8.581, 17.661], [5.447, 0.115, 12.042], [9.724, 2.888, 8.365], [2.887, 0.908, 8.069], [4.263, 3.494, 7.037], [10.034, 6.24, 5.873], [1.056, 9.206, 10.0], [2.05, 9.431, 12.323], [4.219, 4.968, 6.37], [9.956, 6.204, 10.394], [3.492, 1.832, 9.269], [2.051, 2.718, 16.702], [10.56, 4.515, 16.915], [7.697, 0.242, 5.894], [1.808, 2.79, 11.763], [8.454, 5.959, 6.25], [6.972, 2.003, 11.07], [0.602, 3.075, 17.312], [8.673, 2.051, 13.827], [3.634, 6.554, 8.232], [2.22, 6.694, 6.068], [2.87, 3.716, 12.556], [1.938, 1.7, 6.983], [7.77, 4.581, 5.66], [6.352, 8.117, 6.154], [4.83, 7.526, 6.01], [7.419, 6.839, 10.083], [4.247, 3.824, 13.367], [7.901, 4.41, 10.404], [3.028, 2.708, 6.281], [8.933, 8.904, 9.131], [8.534, 5.829, 9.537], [8.655, 2.882, 7.177], [9.182, 2.146, 9.721], [5.251, 2.692, 12.835], [9.855, 1.051, 14.208], [2.446, 2.1, 10.448], [8.309, 2.875, 10.905], [7.491, 9.409, 8.537], [9.236, 10.458, 5.451], [0.541, 7.594, 7.968], [2.391, 8.842, 10.87], [6.641, 9.567, 5.422], [3.904, 3.24, 8.629], [10.012, 4.357, 8.999], [6.542, 9.725, 9.82], [6.643, 8.289, 7.737], [3.244, 6.116, 9.738], [6.221, 1.486, 12.412], [1.94, 5.172, 9.519], [7.672, 0.173, 7.528], [2.642, 7.251, 10.752], [0.144, 10.117, 7.736], [0.609, 8.67, 5.567], [5.844, 3.1, 6.866], [0.024, 8.908, 8.816], [0.727, 7.261, 6.368], [7.322, 1.73, 5.342], [0.502, 4.966, 10.153], [8.377, 3.089, 15.047], [1.3, 1.559, 12.647], [1.306, 0.767, 5.811], [0.179, 10.134, 6.105], [5.18, 10.278, 10.464], [0.671, 2.4, 7.784], [7.293, 1.192, 13.583], [3.73, 6.478, 6.634], [7.495, 7.1, 5.608], [4.856, 1.171, 9.741], [7.357, 3.101, 6.249], [0.585, 6.778, 19.051], [10.959, 1.524, 21.183], [8.245, 6.75, 24.428], [1.55, 3.328, 20.768], [6.149, 6.533, 19.048], [9.393, 1.5, 24.856], [2.898, 4.741, 20.463], [9.719, 3.252, 23.043], [2.977, 1.81, 20.603], [5.393, 3.202, 19.53], [4.143, 4.996, 24.853], [1.745, 3.247, 22.85], [1.706, 8.5, 24.808], [1.808, -0.059, 20.73], [10.112, 8.633, 18.93], [9.394, 8.498, 24.856], [7.151, 3.24, 20.67], [6.994, 3.252, 22.843], [4.797, 8.563, 19.122], [4.6, 5.196, 19.528], [1.713, 6.586, 20.611], [8.245, 3.25, 24.429], [4.149, 8.504, 24.852], [6.953, 8.502, 24.797], [5.585, 8.502, 23.323], [3.966, 3.509, 14.927], [10.837, 8.501, 23.334], [4.148, 1.501, 24.852], [0.723, 2.961, 18.977], [4.464, 3.25, 23.035], [3.838, 8.159, 14.831], [0.577, 8.543, 17.128], [5.933, 8.477, 21.076], [4.469, 6.751, 23.043], [8.666, 10.216, 19.012], [5.584, 1.502, 23.322], [8.248, -0.251, 24.429], [1.704, 1.502, 24.811], [10.836, 1.501, 23.335], [2.998, 3.249, 24.433], [7.376, 10.079, 20.664], [0.925, 8.549, 21.012], [9.717, 6.753, 23.038], [6.948, 5.001, 24.8], [2.998, 6.75, 24.434], [6.995, 6.749, 22.841], [1.747, 6.753, 22.849], [8.031, 2.821, 18.788], [4.468, -0.247, 23.036], [0.534, 5.008, 21.261], [3.832, 9.4, 10.332], [3.003, -0.25, 24.434], [5.794, 1.477, 21.266], [7.325, 6.636, 20.771], [8.524, 8.259, 20.556], [8.311, 1.478, 20.876], [5.752, 5.08, 21.232], [1.7, 5.005, 24.801], [6.748, 7.163, 12.909], [9.391, 5.003, 24.852], [5.582, 5.0, 23.325], [10.476, 6.497, 16.667], [6.952, 1.503, 24.796], [8.815, 7.468, 17.74], [8.236, 4.918, 20.656], [9.619, 1.448, 19.273], [5.943, -0.05, 19.287], [9.721, -0.25, 23.043], [1.747, -0.251, 22.854], [6.996, -0.25, 22.843], [5.348, 6.98, 14.472], [10.832, 5.004, 23.328], [8.556, 7.806, 13.702], [1.888, 6.668, 16.018], [4.115, 1.516, 17.868], [4.934, 5.302, 13.275], [7.869, 3.347, 16.878], [3.991, 3.086, 16.748], [0.745, -0.132, 13.458], [9.788, 2.072, 17.197], [3.594, 7.037, 19.856], [3.624, 10.021, 20.039], [8.928, 2.876, 12.421], [3.43, 8.74, 17.624], [5.545, 6.128, 16.2], [1.623, 9.887, 15.027], [0.677, -0.048, 19.122], [9.612, 6.666, 14.984], [6.058, 2.963, 16.706], [0.648, 3.864, 11.325], [7.819, 5.146, 17.083], [4.622, 1.326, 19.681], [6.147, 5.944, 11.34], [7.088, 7.911, 15.287], [3.845, 4.588, 17.758], [7.021, 7.097, 17.021], [9.895, 9.153, 13.036], [2.404, 8.443, 16.119]]}, "run_times": ["melt and quench of 2 cells with the learned potential PET-MAD, 64 runs (170 atoms): 2,376 to 5,275 s each on 4 vCPUs (AMD EPYC, Intel Xeon).", "r²SCAN relaxation, 128 runs (170 atoms): 103 to 959 s each on 16 vCPUs (AMD EPYC, Intel Xeon).", "HSE06 single point, 4 runs (170 atoms): 453 to 756 s each on 16 vCPUs (AMD EPYC, Intel Xeon)."]}